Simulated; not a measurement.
{"formula": "Na3AlS3", "space_group": "P2_1/c", "property": "relaxed structure and formation energy", "method": {"name": "r²SCAN", "program": "dft", "known_error": "On compounds other than oxides and halides in our tests, it missed measured formation enthalpies by 0.06 eV per atom and volumes by 1.6% on average. Its competing phases and elements may have used any of our builds. Put on one zero, their energies agreed within 0.13 meV per atom in nine of ten, but about one magnetic run in fifty ended in another state."}, "notes": ["A learned potential took the relaxation's first steps, and DFT finished it. No distortion of lower symmetry was looked for, except any that an order of spins or orbitals brings, so the crystal may be unstable against one.", "The hull is built from a list of measured and predicted phases of these elements, in the same method. Most of those were relaxed by a learned potential and then loosely by DFT, which in a few left the potential's cell as it was.", "A label such as Na1 counts that element's sites, in the structure's order.", "The formation energy is relative to bcc Na, fcc Al and orthorhombic S₈.", "The gap in r²SCAN is typically 20 to 30% too narrow, by our tests."], "values": {"formation_energy_eV_per_atom": -1.403, "energy_above_hull_meV_per_atom": 0, "cohesive_energy_eV_per_atom": 3.64, "band_gap_eV": 3.65, "gap_is_direct": true, "least_direct_gap_eV": 3.65, "density_g_per_cm3": 2.07, "volume_Å3_per_atom": 22.04, "magnetic_order": "none", "dimensions_of_bonding": 3, "is_polar": false, "nearest_neighbours_Å": {"Al–S": 2.2, "Na–S": 2.75}, "neighbours": {"Na1": "6 S (4 at 2.75 to 3.04 and 2 at 3.46 to 3.52 Å), 1 Na at 3.29 Å and 2 Al at 3.39 and 3.43 Å [1 more Na at 3.49 Å]", "Na2": "5 S (4 at 2.80 to 2.86 and 1 at 3.49 Å), 1 Na at 3.21 Å and 1 Al at 3.28 Å", "Na3 and Na6": "5 S at 2.75 to 3.14 Å [more S from 3.70 Å]", "Na4": "6 S at 2.82 to 3.23 Å [NaS₆ octahedron, uneven bonds, angles 76 to 107°]", "Na5": "6 S at 2.79 to 3.37 Å, 3 Na (2 at 3.21 and 1 at 3.36 Å) and 1 Al at 3.36 Å [NaS₆ octahedron, uneven bonds, angles 76 to 107°]", "Al1 and Al2": "4 S at 2.20 to 2.31 Å [AlS₄ tetrahedron, angles 96 to 115°]", "S1": "2 Al at 2.30 Å (84° apart) and 5 Na at 2.80 to 3.52 Å", "S2": "1 Al at 2.21 Å and 5 Na at 2.75 to 2.91 Å", "S3 and S5": "1 Al at 2.21 to 2.22 Å and 6 Na at 2.77 to 3.37 Å", "S4": "1 Al at 2.20 Å and 7 Na at 2.75 to 3.49 Å", "S6": "2 Al at 2.30 and 2.31 Å (84° apart) and 4 Na at 2.79 to 3.23 Å"}, "shortest_distances_of_other_pairs_Å": {"Al–Al": 3.07, "Na–Al": 3.23}, "lowest_mixture_of_other_formulas": [{"formula": "Na4Al2S5", "space_group": "P2_1/c", "share_of_atoms": 0.524, "formation_energy_eV_per_atom": -1.421, "structure_is_by_analogy": true}, {"formula": "Na5AlS4", "space_group": "Pbca", "share_of_atoms": 0.476, "formation_energy_eV_per_atom": -1.375, "structure_is_from": "OQMD"}], "energy_above_that_mixture_meV_per_atom": -4}, "measured": ["Measured at an unlisted temperature: a = 13.706 Å, b = 12.071 Å, c = 7.608 Å and β = 98.60° (Eisenmann and Hofmann, Zeitschrift für Kristallographie 197, 161, 1991; COD 8104431). The relaxed volume is 0.8% smaller. In the measured cell, the relaxed fractional coordinates put every atom within 0.11 Å of its measured place.", "Measured: volume 22.22 Å³/atom (diffraction)."], "structure": {"cell": {"a": 13.619, "b": 12.053, "c": 7.61, "beta": 98.96}, "sites": [["Na", "4e", 0.0133, 0.2481, 0.0014], ["Na", "4e", 0.1941, 0.5165, 0.5828], ["Na", "4e", 0.2403, 0.6937, 0.0375], ["Na", "4e", 0.2438, 0.1731, 0.4954], ["Na", "4e", 0.3662, 0.088, 0.8898], ["Na", "4e", 0.4742, 0.7363, 0.9207], ["Al", "4e", 0.0733, 0.5063, 0.1748], ["Al", "4e", 0.4347, 0.0216, 0.3197], ["S", "4e", 0.0974, 0.5041, 0.8817], ["S", "4e", 0.1228, 0.6664, 0.3003], ["S", "4e", 0.147, 0.1415, 0.8091], ["S", "4e", 0.371, 0.1848, 0.2376], ["S", "4e", 0.3877, 0.6097, 0.6202], ["S", "4e", 0.3957, 0.5323, 0.0898]], "relaxed_in": "r²SCAN", "before_relaxation": {"source": "a measured one from the Crystallography Open Database", "space_group": "P2_1/c", "cell": {"a": 13.706, "b": 12.071, "c": 7.608, "beta": 98.6}, "sites": [["Na", "4e", 0.0114, 0.2443, 0.0056], ["Na", "4e", 0.1935, 0.5174, 0.5837], ["Na", "4e", 0.2413, 0.692, 0.0276], ["Na", "4e", 0.2419, 0.1755, 0.4952], ["Na", "4e", 0.3644, 0.0872, 0.8887], ["Na", "4e", 0.4728, 0.7431, 0.9126], ["Al", "4e", 0.0737, 0.5072, 0.173], ["Al", "4e", 0.4338, 0.0207, 0.3222], ["S", "4e", 0.0957, 0.5012, 0.8797], ["S", "4e", 0.1251, 0.6663, 0.2946], ["S", "4e", 0.1448, 0.1401, 0.8091], ["S", "4e", 0.3692, 0.182, 0.2379], ["S", "4e", 0.3868, 0.6105, 0.6245], ["S", "4e", 0.3978, 0.5334, 0.0937]]}}, "notes_on_the_results": {"notes": ["Through its 5 to 6 S, each Na shares faces with 1 to 4 Na and 0 to 2 Al, edges with 2 to 6 Na and 0 to 2 Al, and corners with 8 to 15 Na (Na–S–Na 86 to 157°) and 2 to 5 Al. Through its 4 S, Al1 shares faces with 2 Na, edges with 3 Na and 1 Al, and corners with 9 Na. Through its 4 S, Al2 shares edges with 6 Na and 1 Al, and corners with 9 Na.", "Another structure of this formula, in space group P2_1/c too, lies 1 meV per atom below the crystal, which counts as a tie, and has nearly the same volume.", "The relaxed crystal is itself among the listed phases, one from the Materials Project, and the Materials Project or the COD lists a sample in its space group.", "No moments survive from a start with parallel spins.", "The band gap is direct, at Γ. The valence bands are as high at a point near k = (0, 0.22, 0), to within 0.01 eV. Here k is in the reciprocal axes of the conventional cell."]}, "run_times": {"relaxation_and_ground_state": ["The learned potential PET-MAD, first guess at the structure, which DFT may not use (56 atoms): 17 s on 4 vCPUs (AMD EPYC).", "r²SCAN single point, 2 runs (56 atoms): 16 s (45 k-points) and 28 s (12 k-points, spin-polarised) on 16 vCPUs (AMD EPYC).", "r²SCAN relaxation (56 atoms, 12 k-points, 5 steps): 12 s on 16 vCPUs (AMD EPYC).", "r²SCAN single point with band energies, 2 runs (56 atoms, 12 k-points): 13 s (bands at 15 k-points) and 41 s (bands at 57 k-points) on 16 vCPUs (AMD EPYC).", "Together these used 30 vCPU-minutes."]}}